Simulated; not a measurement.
{"formula": "Sr2PtSb2", "space_group": "C2/m", "property": "plasma frequency and Fermi velocity", "method": {"name": "r²SCAN+rVV10", "program": "The DFT code and BoltzTraP2 26.3.1", "known_error": "In our tests on 28 metals, its plasma frequencies missed the measured ones by 13% in the median and were mostly too high, most of all in the magnets Fe and FeSn, at 1.7 and 2.6 times the measured."}, "notes": ["BoltzTraP2 interpolated the bands from 614 irreducible k-points. The sums over the Fermi surface are at 300 K, without spin–orbit coupling. The plasma frequency is Drude's, unscreened. All electrons are taken to have one mean free path λ, which isn't calculated. Correlations that make electrons heavier are left out."], "structure": {"cell": {"a": 11.801, "b": 4.621, "c": 11.906, "beta": 115.56}, "sites": [["Sr", "4i", 0.0887, 0, 0.3963], ["Sr", "4i", 0.3012, 0, 0.8581], ["Pt", "4i", 0.4352, 0, 0.1893], ["Sb", "4i", 0.045, 0, 0.9062], ["Sb", "4i", 0.3666, 0, 0.3751]], "relaxed_in": "r²SCAN+rVV10", "starting_structure": "a calculated one from the Alexandria database"}, "values": {"plasma_frequency_eV": 2.32, "rms_fermi_velocity_1e5_m_per_s": 3.28, "resistivity_times_mean_free_path_1e-16_ohm_m2": 37.1, "lowest_plasma_frequency_eV": 1.6, "highest_plasma_frequency_eV": 2.99, "resistivity_times_mean_free_path_along_best_axis_1e-16_ohm_m2": 28.7, "resistivity_times_mean_free_path_along_worst_axis_1e-16_ohm_m2": 67.5}, "ground_state": {"method": "r²SCAN+rVV10", "program": "dft", "energy_above_hull_meV_per_atom": 57, "magnetic_order": "none"}, "notes_on_the_results": {"notes": ["The plasma frequency is 2.99 eV along b, 2.14 at 12° from [101] and 1.60 at 12° from [10−1], with a root mean square of 2.32. On their own k-mesh, these sums have 0.56 states per eV and atom at the Fermi level.", "The resistivity times λ is 28.7 × 10⁻¹⁶ Ω m² along [101], 32.0 along b and 67.5 at 2° from [10−1], with a harmonic mean of 37.1."]}, "run_times": {"this_property": ["r²SCAN+rVV10 single point with band energies, 5 runs (10 atoms, 196 k-points): from 13 s (bands at 82 k-points) to 35 s (bands at 614 k-points) on 16 vCPUs (AMD EPYC), summing to 2.2 min.", "BoltzTraP2, band interpolation and Boltzmann transport, 3 runs (10 atoms, 5 bands): from 3 s (82 irreducible k-points) to 3 s (614 irreducible k-points) on 4 vCPUs (AMD EPYC), summing to 9 s.", "Together these used 37 vCPU-minutes."]}}